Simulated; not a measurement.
{"formula": "TiRh4Pt4", "space_group": "Cm", "property": "Bader charges", "method": {"name": "r²SCAN, with Bader's analysis of the density", "program": "our DFT code", "known_error": "In our tests on over 100 crystals, our DFT code's and VASP's mean charges of an element differed by 0.01 e in the median, and by about 0.3 e at most, in perchlorates, where our DFT code's match a calculation with all the electrons."}, "notes": ["Sites are numbered by element in the order of the structure's list, and are given only where an element's atoms differ by 0.05 e or more.", "A Bader charge is not an oxidation state: in a salt it's usually smaller, and in an alloy it also counts how the atoms share the space.", "Our own script averages the atoms' charges, and gives any maximum of the density on a bond between two like atoms of a non-metal or metalloid to those atoms.", "Electrons between the atoms, as in an electride, count as an atom's unless the density has a maximum there.", "The values leave out spin–orbit coupling."], "values": {"mean_charges_e": {"Ti": 1.64, "Rh": 0.03, "Pt": -0.44}, "charges_of_unlike_sites_e": {"Rh1": 0.03, "Rh2": 0.11, "Rh3": 0.11, "Rh4": -0.13, "Pt1": -0.56, "Pt2": -0.41, "Pt3": -0.46, "Pt4": -0.33}, "mean_basin_volumes_Å3": {"Ti": 8.7, "Rh": 14.1, "Pt": 16.4}}, "structure": {"cell": {"a": 8.679, "b": 3.867, "c": 8.198, "beta": 108.34}, "sites": [["Ti", "2a", 0, 0, 0], ["Rh", "2a", 0.0012, 0, 0.3282], ["Rh", "2a", 0.3351, 0, 0.4468], ["Rh", "2a", 0.6588, 0, 0.5462], ["Rh", "2a", 0.6637, 0, 0.8831], ["Pt", "2a", 0.3314, 0, 0.1088], ["Pt", "2a", 0.3345, 0, 0.7787], ["Pt", "2a", 0.6636, 0, 0.2194], ["Pt", "2a", 0.9984, 0, 0.6677]], "relaxed_in": "r²SCAN", "starting_structure": "a calculated one from the Alexandria database"}, "ground_state": {"method": "r²SCAN", "program": "our DFT code", "energy_above_hull_meV_per_atom": 39, "magnetic_order": "none"}, "run_times": {"this_property": ["Our DFT code, r²SCAN single point with Bader charges (9 atoms, 675 k-points): 27 s on 16 vCPUs (AMD EPYC)."]}}